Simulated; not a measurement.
{"formula": "MnSc2Se2S2", "space_group": "Cm", "property": "lattice thermal conductivity", "of": {"temperature_K": 600}, "method": {"name": "the phonons' Boltzmann equation with three-phonon, four-phonon and isotope scattering but none by spins, and wave-like tunnelling between branches, on forces from r²SCAN", "program": "The DFT code, phono3py 4.13 and FourPhonon 1.3, with our own scripts for the force constants", "known_error": "In our test of r²SCAN near 300 K on 7 crystals with such strongly damped phonons, it was typically a factor of 1.4 from the measured value, and mostly too low. None of those was a metal or a magnet, or held hydrogen."}, "notes": ["Se and S are ordered here on sites with like surroundings, over which a real sample may mix them at random. The conductivity is the ordered model's. Scattering by disorder is left out, so the disordered alloy's may be several times lower, above all where it mixes unlike masses.", "The conductivity is a mean over directions, for the perfect lattice as it is at 0 K, whether or not that survives to this temperature.", "The force constants were fitted to the forces in 100 randomly displaced supercells, with Born charges found by perturbation theory with PBEsol+U, on the crystal as relaxed in that, with a U of 3.9 eV on Mn.", "The forces are those of the antiferromagnetic state that was calculated, at 0 K. Heat that the spins carry is left out, and so is their scattering of phonons. That scattering would lower the lattice's part, above all where the spins are disordered. In our test at 300 K, MnF₂, MnO and MnTe, and NiO and Fe₂O₃ with a U, came out at 0.7 to 1.4 times their measured conductivities, but Cr₂O₃ at 3.4 times.", "The strongest bonds set the cubic forces' share, which says little of a loosely held atom.", "The carriers' medians are weighted by the heat that each mode carries, and that of the free path needn't be the product of the other two. These medians follow whichever modes still carry the heat, so more scattering can raise them.", "Branches are counted from the lowest at each wavevector.", "The phonons' mesh has 1,530 wavevectors, and a listed mode's share of the heat is that of all its equivalent wavevectors together. The modes nearest Γ also stand for the longer waves that the mesh misses, so their shares, and those of the lowest frequencies, depend on the mesh.", "Tunnelling between branches is in the conductivity, and is left out of the shares of the heat and of the medians.", "An element's sites are numbered in the order in which the structure lists them.", "The heat capacity and the diffusivity too are the vibrations' alone.", "Wavevectors q are in the reciprocal axes of the conventional cell.", "The remaining notes are on the crystal's structure and ground state.", "r²SCAN can choose the wrong magnetic order, or give one to a crystal that really has none."], "caution": "Some of these results are doubtful; see the notes after them.", "values": {"conductivity_W_per_m_K": 1.4, "conductivity_by_axis_W_per_m_K": {"a": 1.0, "b": 1.9, "c": 1.2}, "principal_conductivities_W_per_m_K": [1.0, 1.3, 1.9], "isotopically_pure_conductivity_W_per_m_K": 1.4, "conductivity_in_100_nm_grains_W_per_m_K": 1.2, "conductivity_by_axis_within_one_100_nm_grain_W_per_m_K": {"a": 0.87, "b": 1.7, "c": 1.0}, "frequency_below_which_heat_is_carried_in_100_nm_grains_cm-1": {"50%": 62, "90%": 201}, "percent_of_heat_by_the_lowest_three_branches_in_100_nm_grains": 75, "lattice_thermal_diffusivity_mm2_per_s": 0.74, "isochoric_heat_capacity_MJ_per_m3_K": 1.88, "heat_carriers": {"median_free_path_nm": 9.3, "median_speed_km_per_s": 2.7, "median_lifetime_ps": 3.1, "percent_of_heat_capacity_that_carries_half_the_heat": 0.91}, "frequency_below_which_heat_is_carried_cm-1": {"50%": 55, "90%": 175}, "percent_of_heat_by_frequency_cm-1": {"0 to 25": 13, "25 to 50": 31, "50 to 75": 25, "75 to 100": 11, "100 to 125": 5, "125 to 150": 3, "150 to 175": 2, "175 to 200": 2, "200 to 225": 2, "225 to 250": 2, "over 250": 5}, "percent_of_heat_by_branch": {"1": 20, "2": 33, "3": 26, "4": 3, "5": 2, "6": 2, "7 to 21": 15}, "modes_that_carry_the_most_heat": [{"branch": 2, "at": "q = (1/5, 1/17, 0)", "equivalent_wavevectors": 4, "frequency_cm-1": 24, "speed_km_per_s": 3.1, "lifetime_ps": 32, "percent_of_heat": 3.0}, {"branch": 3, "at": "q = (1/5, 0, 0)", "equivalent_wavevectors": 2, "frequency_cm-1": 28, "speed_km_per_s": 5.1, "lifetime_ps": 19, "percent_of_heat": 2.8}, {"branch": 3, "at": "q = (0, 1/17, 0)", "equivalent_wavevectors": 2, "frequency_cm-1": 29, "speed_km_per_s": 5.4, "lifetime_ps": 14, "percent_of_heat": 2.4}, {"branch": 3, "at": "q = (0, 0, 1/9)", "equivalent_wavevectors": 2, "frequency_cm-1": 33, "speed_km_per_s": 5.0, "lifetime_ps": 14, "percent_of_heat": 2.2}, {"branch": 3, "at": "q = (1/5, 0, −1/9)", "equivalent_wavevectors": 2, "frequency_cm-1": 32, "speed_km_per_s": 5.1, "lifetime_ps": 12, "percent_of_heat": 2.0}, {"branch": 2, "at": "q = (1/5, 1/17, −1/9)", "equivalent_wavevectors": 4, "frequency_cm-1": 26, "speed_km_per_s": 3.2, "lifetime_ps": 18, "percent_of_heat": 1.8}, {"branch": 3, "at": "q = (1/5, 1/17, −1/9)", "equivalent_wavevectors": 4, "frequency_cm-1": 41, "speed_km_per_s": 4.9, "lifetime_ps": 6.6, "percent_of_heat": 1.6}, {"branch": 3, "at": "q = (0, 1/17, 1/9)", "equivalent_wavevectors": 4, "frequency_cm-1": 44, "speed_km_per_s": 5.1, "lifetime_ps": 6.1, "percent_of_heat": 1.6}], "heat_capacity_weighted_anharmonic_linewidth_percent_of_frequency": 5.5, "cubic_forces_at_classical_thermal_displacements_percent_of_harmonic": 26, "four_phonon_percent_of_heat_carrying_phonons_scattering": 13, "tunnelling_percent_of_conductivity": 20}, "structure": {"cell": {"a": 13.877, "b": 3.757, "c": 6.545, "beta": 117.58}, "sites": [["Mn", "2a", 0, 0, 0], ["Sc", "2a", 0.262, 0, 0.3071], ["Sc", "2a", 0.7312, 0, 0.7543], ["Se", "2a", 0.1135, 0, 0.4644], ["Se", "2a", 0.369, 0, 0.053], ["S", "2a", 0.6335, 0, 0.0099], ["S", "2a", 0.867, 0, 0.5789]], "relaxed_in": "r²SCAN", "starting_structure": "a calculated one, made by putting other elements into a structure from the Materials Project or the Crystallography Open Database and relaxing it with the learned potential PET-OMat"}, "ground_state": {"method": "r²SCAN", "program": "dft", "energy_above_hull_meV_per_atom": 32, "magnetic_order": "antiferromagnetic"}, "notes_on_the_results": {"notes": ["The direction of the lowest principal value lies 4° from a.", "The conductivity would be 14% higher without four-phonon scattering, and 1% lower in the relaxation-time approximation.", "Our own correction for the longest sound waves, which phono3py's mesh samples poorly, gives 10% of the conductivity.", "The grains' walls are taken to scatter every phonon. The conductivity in grains includes 0.28 W/(m K) of tunnelling, which was calculated again with the walls' scattering added to the modes' widths. The values by axis within one grain include tunnelling.", "Tunnelling isn't calculated again for the mean values without four-phonon scattering and with one isotope of each element, but is held at 0.28 W/(m K).", "By the fitted force constants, the lowest optical mode at Γ is 84 cm⁻¹, moving the atoms mostly along b, with 77% of its kinetic energy on Mn, 10% on Se (10% on Se1) and 10% on Sc; and the lowest mode of the waves that double the cell, at the zone-boundary point q = (1, 0, 0), is 51 cm⁻¹, moving the atoms mostly along b, with 48% of its kinetic energy on Se (28% on Se1 and 20% on Se2), 35% on Sc (18% on Sc1 and 17% on Sc2) and 16% on S (11% on S2). A mode can be low because its atoms are heavy, so these shares needn't show which atom is held most loosely.", "At 600 K its phonons are strongly damped. Heat then also shifts their frequencies, which is left out, and can change the value by a third or more.", "A separate calculation of its harmonic spectrum, by frozen waves, found no imaginary mode at its own wavevectors.", "The remaining notes are on the crystal's structure and ground state.", "Without a U, the gap in r²SCAN of a compound with moments on an open d shell can be several times too narrow."]}, "run_times": {"this_property": ["Drawing of randomly displaced supercells: 1 s on 4 vCPUs (AMD EPYC).", "r²SCAN single point, 104 runs (spin-polarised): from 16 s (56 atoms, 5 k-points) to 91 s (70 atoms, 16 k-points) on 16 vCPUs, summing to 64 min.", "PBEsol+U single point (14 atoms, 30 k-points, spin-polarised): 12 s on 4 vCPUs (AMD EPYC).", "PBEsol+U single point, 2 runs (14 atoms, spin-polarised): 13 s (120 k-points) and 16 s (192 k-points) on 16 vCPUs (AMD EPYC).", "PBEsol+U relaxation, 2 runs (14 atoms, spin-polarised): 10 s (72 k-points, 2 steps) and 14 s (30 k-points, 6 steps) on 16 vCPUs (AMD EPYC).", "PBEsol+U single point with band energies, 2 runs (14 atoms, 120 k-points, spin-polarised): 18 s (bands at 32 k-points) and 33 s (bands at 129 k-points) on 16 vCPUs.", "PBEsol+U DFPT permittivity and Born charges with their ground state (14 atoms, 84 k-points, 180-point k-mesh for the density and further k-points of its own for the field's response, spin-polarised): 3.0 min on 16 vCPUs (AMD EPYC).", "phono3py and FourPhonon, phonon Boltzmann transport with three-phonon scattering and randomly sampled four-phonon processes, after a fit of force constants to given forces (7 atoms, 1,530 three-phonon q-points): 5.4 min on 16 vCPUs (AMD EPYC).", "Together these used 20 vCPU-hours."]}}